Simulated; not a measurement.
{"formula": "CsTmS2", "space_group": "R-3m", "property": "Seebeck coefficient against doping and temperature", "of": {"carriers": "holes"}, "method": {"name": "Boltzmann equation at a constant relaxation time, on r²SCAN's bands with spin–orbit coupling and without rVV10", "program": "VASP 6.6.1 and BoltzTraP2 26.3.1", "known_error": "In our only tests with gaps over 1 eV in r²SCAN, on three oxides and TiCoSb, whose gaps reach 2.2 eV, it fell short of all 14 measured coefficients, typically by a third."}, "notes": ["The bands are VASP's, with its own PAW files, since our DFT code can't give spin–orbit coupling with the PAW files that we made to hold 4f in the core. So their gap without the coupling can differ from the ground state's.", "BoltzTraP2 interpolated the bands from 212 k-points that symmetry leaves distinct, and misses further points near the edges by about 1 meV.", "Each mass is that of one parabolic band with as many holes and the same conductivity or Seebeck coefficient.", "The values without an axis are for grains of all orientations side by side.", "While one sign of carrier conducts, the coefficient depends on how the relaxation time changes with energy, and not on its length. The second set of values has scattering in proportion to the density of states, which in doped crystals missed measurements by more, nearly always falling short, and sometimes had the wrong sign.", "Doping only moves the Fermi level in the static crystal's bands, which is crude at 10²¹ per cm³. Phonon drag and polarons are left out, and whether the crystal can be so doped or so heated isn't calculated.", "The remaining notes are on the crystal's structure and ground state.", "Tm is calculated as trivalent, with its 4f electrons held in the core, so their moment and levels are left out. Its PAW file is pslibrary's, regenerated with an added f projector that was set by agreement with VASP.", "Tm's empty 4f level may really lie below the conduction band, and narrow the gap.", "The gap in r²SCAN+rVV10 is usually too narrow, unless a real 4f level lies inside it."], "caution": "Some of these results are doubtful; see the notes after them.", "structure": {"cell": {"a": 3.995, "c": 23.999}, "sites": [["Cs", "3a", 0, 0, 0], ["Tm", "3b", 0, 0, 0.5], ["S", "6c", 0, 0, 0.2269]], "relaxed_in": "r²SCAN+rVV10", "starting_structure": "a calculated one from the Materials Project"}, "values": {"net_doping_per_cm3": [1e+18, 1e+19, 1e+20, 1e+21], "seebeck_coefficient_microvolt_per_K": {"300 K": [522, 330, 166, 62], "600 K": [656, 459, 271, 131], "900 K": [740, 542, 348, 182]}, "seebeck_coefficient_with_scattering_by_density_of_states_microvolt_per_K": {"300 K": [420, 229, 83, -2], "600 K": [548, 352, 169, 42], "900 K": [628, 430, 239, 89]}, "seebeck_coefficient_by_axis_microvolt_per_K": {"a": {"300 K": [523, 330, 166, 56], "600 K": [652, 455, 266, 122], "900 K": [733, 535, 341, 176]}, "c": {"300 K": [516, 323, 164, 122], "600 K": [705, 509, 326, 194], "900 K": [798, 600, 406, 225]}}, "conductivity_over_relaxation_time_1e18_per_ohm_m_s": {"300 K": [0.029, 0.28, 2.5, 17], "600 K": [0.021, 0.21, 2.0, 16], "900 K": [0.017, 0.17, 1.7, 15]}, "conductivity_over_relaxation_time_by_axis_1e18_per_ohm_m_s": {"a": {"300 K": [0.04, 0.39, 3.5, 23], "600 K": [0.03, 0.3, 2.8, 21], "900 K": [0.024, 0.23, 2.3, 19]}, "c": {"300 K": [0.006, 0.058, 0.5, 4.4], "600 K": [0.0051, 0.051, 0.5, 5.5], "900 K": [0.0055, 0.055, 0.55, 5.9]}}, "fermi_level_below_the_valence_band_top_eV": {"300 K": [-0.09, -0.02, 0.05, 0.19], "600 K": [-0.25, -0.13, 0.0, 0.17], "900 K": [-0.45, -0.27, -0.09, 0.13]}, "conductivity_mass_in_electron_masses": {"300 K": [0.98, 1.0, 1.1, 1.7], "600 K": [1.3, 1.3, 1.4, 1.8], "900 K": [1.6, 1.6, 1.7, 1.9]}, "seebeck_mass_in_electron_masses": {"300 K": [1.3, 1.3, 1.5, 2.1], "600 K": [1.8, 1.8, 1.9, 2.5], "900 K": [2.2, 2.3, 2.3, 2.7]}, "highest_power_factor_over_relaxation_time_1e10_W_per_m_K2_s": {"300 K": 7.5, "600 K": 27, "900 K": 49}, "doping_at_that_power_factor_per_cm3": {"300 K": 2e+20, "600 K": 1e+21, "900 K": 1e+21}, "seebeck_coefficient_at_that_power_factor_microvolt_per_K": {"300 K": 122, "600 K": 131, "900 K": 182}, "gap_of_these_bands_eV": 2.41}, "ground_state": {"method": "r²SCAN+rVV10", "program": "our DFT code", "energy_above_hull_meV_per_atom": 0, "magnetic_order_without_4f_moments": "none"}, "notes_on_the_results": {"notes": ["The bands have a gap of 2.41 eV, against a gap of 2.47 eV without spin–orbit coupling. The 4f electrons of Tm are held in the core. That leaves out their moments, which would scatter the carriers, and their levels, which may lie in the gap and trap them.", "Within 0.3 eV of their top, the valence bands have maxima at Γ (one valley), at Γ (one valley, 0.07 eV lower) and at Γ (one valley, 0.22 eV lower).", "The highest power factor is sought among the dopings of 10¹⁷ to 10²¹ per cm³ that give the coefficient the carriers' own sign, and leave the Fermi level within 0.5 eV of the gap. At 600 and 900 K it is still rising at one of those limits."]}, "run_times": {"this_property": ["VASP, r²SCAN single point, 2 runs (4 atoms): 17 s (49 k-points, light settings) and 47 s (242 k-points) on 4 vCPUs (AMD EPYC).", "VASP, r²SCAN single point with band energies (4 atoms, 100 k-points, bands at 74 k-points): 96 s on 4 vCPUs (AMD EPYC).", "VASP, r²SCAN+SOC single point with band energies, 3 runs (4 atoms, 100 k-points): from 7.1 min (bands at 89 k-points) to 11 min (bands at 115 k-points) on 4 vCPUs (AMD EPYC), summing to 28 min.", "BoltzTraP2, band interpolation and Boltzmann transport (4 atoms, 5 bands, 212 irreducible k-points): 5 s on 4 vCPUs (Intel Xeon).", "BoltzTraP2, band interpolation and search for valleys (4 atoms, 5 bands, 212 irreducible k-points): 3 s on 4 vCPUs (Intel Xeon).", "Together these used 2.1 vCPU-hours."]}}